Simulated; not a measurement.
{"material": "amorphous Sn₇₉Si₁₃Zn₈ oxide", "family": "amorphous oxide semiconductors", "design": {"base": "Sn", "second": "Zn", "second_percent": 8, "third": "Si", "third_percent": 13, "fourth": null, "fourth_percent": 0}, "nominal_atomic_percent": {"O": 65.75, "Si": 4.45, "Sn": 27.05, "Zn": 2.74}, "method": "One cell of this glass, which learned potentials quenched from the melt and DFT then relaxed. One cell's values scatter about the glass's. Springs kept the hot anions from pairing. So fast a quench leaves more disorder than a real glass has, and the composition may really crystallise or unmix. VASP then calculated the cells in r²SCAN+rVV10 at one k-point, without spin. A cell counts as relaxed if no force is over 0.15 eV/Å. A learned potential proposes how the ions follow a strain or a field, and directions in which it slides are pinned. That can leave one cell's modulus a fifth too high. The moduli are Voigt's averages, an upper bound. Neighbours are counted within 1.32 times the cation's usual distance to its three nearest anions, and their means are over the cations. The mean bond length averages each kind of bond's median. The formation energy is from the elements' crystals and molecules, whose runs had their own cutoff and k-meshes, with no correction. The electrons' responses are plain r²SCAN's. ε∞ is from our DFT code, by perturbation theory on a 3×3×3 mesh, with the cells as VASP had relaxed them. The ions' part of κ is VASP's, with Born charges from a finite field at one k-point. The spectrum is VASP's, of independent electrons on a 3×3×3 mesh, with the empty bands raised by HSE06's shift. Tauc's line is fitted where α is 30,000 to 200,000 per cm, and no gap is given where it ends well below the cells' lowest transitions. The index is at 633 nm, from our DFT code's ε∞, with that spectrum's dispersion.", "check_against_measurements": {"summary": "Against measurements on dense films and bulk glasses of oxides and oxynitrides, this method's mean error, and its root-mean-square error in a change, were: density 1% low and 5% (45 cases); Young's modulus 18% low and 21% (29 cases); index 1% high and 3% (34 cases); dielectric constant κ 3% low and 37% (76 cases); Tauc gap 13% low and 23% (31 cases, and 1 with no value). Over amorphous materials of all sorts, they were 1% high and 2% for 50 bond lengths, and 1% high and 13% for 53 coordination numbers. No formation energy or thermal conductivity was compared. Those cases had ε∞ from VASP's finite field at one k-point, so the index and κ with our DFT code's ε∞ haven't been compared with measurements.", "properties": {"density": {"bar": "met", "least_change_taken_as_resolved": "12%"}, "Young's modulus": {"bar": "missed, with an error in a change of 21% (23% among films), against a bar of 11% and 64% for predicting no change", "least_change_taken_as_resolved": "26%"}, "refractive index": {"bar": "missed, with an error in a change of 4.1% among films, against a bar of 3.5% and 19% for predicting no change", "least_change_taken_as_resolved": "7%"}, "dielectric constant κ": {"bar": "missed, with an error in a change of 37% (45% among films), against a bar of 15% and 90% for predicting no change", "least_change_taken_as_resolved": "57%"}, "mean bond length": {"bar": "missed, with an error in a change of 2.7% among films, against a bar of 2% and 22% for predicting no change", "least_change_taken_as_resolved": "4%"}, "mean coordination number": {"bar": "missed, with an error in a change of 13% (15% among films), against a bar of 10% and 69% for predicting no change", "least_change_taken_as_resolved": "17%"}}}, "atoms_in_the_cell": {"O": 65, "Si": 4, "Sn": 27, "Zn": 3}, "density_g_per_cm3": 6.177, "youngs_modulus_gpa": 132.434, "mean_coordination": 5.794, "mean_bond_length_angstrom": 2.036, "formation_energy_ev_per_atom": -1.885, "static_dielectric_constant": 15.259, "refractive_index": 2.05, "bulk_modulus_gpa": 110.678, "shear_modulus_gpa": 50.914, "electronic_dielectric_constant": 4.039, "hse06_gap_between_levels_at_gamma_ev": 2.808, "failures": [], "structure_from_the_learned_potential": {"cubic_cell_side_angstrom": 10.721, "positions_angstrom": {"O": [[5.79, 8.924, 0.491], [7.133, 4.453, 8.072], [5.756, 1.445, 3.488], [10.355, 2.677, 7.835], [3.802, 9.858, 2.449], [9.607, 2.45, 5.255], [2.975, 5.19, 2.51], [7.866, 6.917, 7.321], [4.777, 5.329, 0.35], [3.248, 3.254, 0.889], [5.387, 4.178, 6.335], [7.533, 4.113, 0.787], [9.968, 2.707, 0.524], [0.846, 4.596, 0.883], [0.688, 2.849, 3.212], [9.176, 5.1, 2.651], [8.778, 9.313, 0.255], [3.358, 2.953, 4.077], [4.279, 0.977, 0.366], [7.247, 9.43, 6.355], [9.769, 0.525, 9.502], [4.392, 9.121, 7.054], [8.964, 8.377, 2.834], [5.504, 3.195, 9.585], [4.332, 7.343, 1.958], [8.363, 2.027, 2.666], [0.955, 3.94, 6.022], [3.258, 4.186, 8.784], [0.856, 5.955, 3.606], [2.077, 0.897, 2.08], [1.724, 8.265, 5.572], [2.7, 6.939, 7.916], [10.204, 0.265, 1.897], [3.826, 8.199, 4.3], [10.473, 6.957, 0.924], [5.729, 6.875, 9.223], [7.615, 6.578, 4.433], [6.245, 8.806, 3.279], [8.143, 0.043, 4.142], [5.331, 4.139, 2.612], [6.904, 9.572, 8.855], [3.74, 9.282, 9.955], [10.579, 7.949, 8.146], [9.689, 7.98, 5.353], [8.662, 5.73, 9.848], [5.492, 6.859, 6.267], [2.458, 6.947, 10.717], [4.959, 1.707, 6.17], [0.454, 5.252, 8.625], [4.804, 0.922, 8.546], [7.072, 4.058, 4.463], [9.242, 4.811, 6.484], [7.145, 0.075, 1.655], [2.896, 5.492, 5.678], [2.491, 1.813, 7.756], [0.356, 10.425, 4.57], [9.885, 0.01, 7.028], [1.736, 1.525, 10.215], [1.668, 10.111, 7.62], [7.306, 1.109, 9.933], [6.992, 6.593, 1.348], [3.132, 0.174, 4.92], [1.371, 8.475, 2.44], [7.589, 1.75, 7.132], [1.078, 9.468, 10.608]], "Si": [[7.23, 0.898, 3.066], [10.136, 3.395, 6.415], [4.662, 8.528, 2.956], [4.112, 4.474, 1.572]], "Sn": [[7.079, 5.396, 6.128], [7.425, 8.519, 1.496], [2.076, 9.493, 4.002], [3.528, 7.417, 6.153], [7.188, 5.089, 2.685], [0.165, 9.108, 6.5], [0.657, 1.051, 8.372], [9.552, 6.198, 8.107], [1.883, 4.338, 4.226], [8.229, 0.221, 8.119], [6.001, 2.707, 7.694], [6.579, 5.027, 9.944], [3.572, 2.436, 9.626], [5.665, 10.613, 10.133], [5.27, 3.085, 4.649], [6.236, 8.182, 7.587], [2.068, 5.016, 7.539], [1.197, 2.604, 1.244], [10.432, 8.964, 1.31], [9.554, 4.801, 0.692], [3.598, 0.31, 6.893], [2.703, 10.393, 0.6], [10.034, 1.266, 3.768], [4.413, 7.41, 10.671], [8.81, 1.003, 0.559], [1.528, 6.399, 1.695], [7.933, 8.718, 4.66]], "Zn": [[1.575, 8.006, 9.228], [9.75, 6.55, 3.896], [3.687, 1.135, 3.24]]}}, "structure_relaxed_by_dft": {"cubic_cell_side_angstrom": 10.697, "positions_angstrom": {"O": [[5.769, 8.892, 0.485], [7.128, 4.437, 8.048], [5.733, 1.435, 3.471], [10.323, 2.683, 7.838], [3.792, 9.835, 2.435], [9.578, 2.443, 5.246], [2.975, 5.18, 2.517], [7.841, 6.909, 7.302], [4.772, 5.315, 0.355], [3.245, 3.237, 0.907], [5.354, 4.171, 6.327], [7.527, 4.09, 0.776], [9.952, 2.718, 0.51], [0.858, 4.589, 0.887], [0.691, 2.836, 3.213], [9.173, 5.073, 2.646], [8.75, 9.265, 0.228], [3.354, 2.946, 4.071], [4.273, 0.973, 0.385], [7.231, 9.414, 6.333], [9.75, 0.519, 9.489], [4.384, 9.101, 7.035], [8.949, 8.361, 2.824], [5.491, 3.195, 9.565], [4.31, 7.322, 1.946], [8.336, 2.033, 2.645], [0.956, 3.922, 6.018], [3.227, 4.185, 8.809], [0.859, 5.946, 3.61], [2.05, 0.883, 2.083], [1.718, 8.242, 5.554], [2.699, 6.925, 7.903], [10.168, 0.27, 1.884], [3.822, 8.186, 4.292], [10.445, 6.932, 0.918], [5.716, 6.859, 9.196], [7.584, 6.554, 4.421], [6.236, 8.779, 3.264], [8.126, 0.044, 4.126], [5.326, 4.131, 2.623], [6.887, 9.555, 8.837], [3.722, 9.263, 9.922], [10.542, 7.949, 8.126], [9.665, 7.957, 5.351], [8.641, 5.738, 9.817], [5.479, 6.837, 6.247], [2.44, 6.93, 10.686], [4.968, 1.682, 6.154], [0.453, 5.254, 8.608], [4.785, 0.914, 8.538], [7.071, 4.022, 4.473], [9.227, 4.815, 6.456], [7.131, 0.068, 1.637], [2.9, 5.474, 5.661], [2.482, 1.822, 7.729], [0.349, 10.397, 4.556], [9.868, 0.024, 6.999], [1.734, 1.521, 10.194], [1.671, 10.083, 7.619], [7.281, 1.128, 9.907], [6.99, 6.558, 1.35], [3.114, 0.179, 4.912], [1.37, 8.459, 2.421], [7.582, 1.746, 7.112], [1.063, 9.459, 10.577]], "Si": [[7.209, 0.895, 3.049], [10.107, 3.389, 6.407], [4.653, 8.507, 2.945], [4.109, 4.462, 1.578]], "Sn": [[7.056, 5.383, 6.118], [7.409, 8.487, 1.481], [2.07, 9.475, 3.986], [3.521, 7.397, 6.135], [7.191, 5.05, 2.686], [0.169, 9.097, 6.48], [0.657, 1.056, 8.358], [9.532, 6.198, 8.076], [1.88, 4.326, 4.224], [8.218, 0.217, 8.1], [5.993, 2.697, 7.679], [6.57, 5.022, 9.922], [3.571, 2.431, 9.623], [5.659, 10.594, 10.124], [5.259, 3.067, 4.646], [6.221, 8.167, 7.566], [2.073, 5.004, 7.528], [1.194, 2.599, 1.247], [10.398, 8.945, 1.296], [9.546, 4.815, 0.679], [3.589, 0.307, 6.88], [2.691, 10.367, 0.598], [10.007, 1.261, 3.759], [4.389, 7.388, 10.634], [8.782, 1.037, 0.558], [1.531, 6.393, 1.698], [7.917, 8.693, 4.639]], "Zn": [[1.568, 8.007, 9.198], [9.731, 6.515, 3.923], [3.676, 1.136, 3.217]]}}, "run_times": ["melt and quench on the learned potential PET-MAD-S 1.6, 6 runs (99 to 102 atoms): 2,406 to 7,042 s each on 16 vCPUs (AMD EPYC).", "r²SCAN response to a field in our DFT code, 4 runs (99 to 102 atoms): 26 to 31 s each on one H100."]}